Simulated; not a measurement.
{"formula": "La3Ag3Sb4", "space_group": "I-43d", "property": "refractive index and optical absorption", "method": {"name": "r²SCAN+rVV10 by independent particles, moved to HSE06's gap, without excitons, local fields, phonons or spin–orbit coupling", "program": "dft", "known_error": "In our tests on 54 crystals with direct gaps over 1.2 eV, it missed the refractive index measured below the gap by 3% on average, while Abbe numbers were about a quarter too high, and absorption near the edge was often only half the measured."}, "notes": ["If p, d or f levels of Sb form a band edge, spin–orbit coupling mixes them, which can brighten a weak or forbidden transition, though not one that parity forbids. r²SCAN+rVV10 misplaces the f levels of La, so the transitions from or to them are unreliable.", "The onsets share the error of HSE06's gap. In our tests on 80 compounds of Cu or Ag, HSE06 missed the measured gap by 0.35 eV on average, and was usually too narrow.", "The remaining notes are on the crystal's structure and ground state.", "Without spin–orbit coupling, a narrow gap in r²SCAN+rVV10 of a compound of Sb, Te, Hg or Tl can be too wide as well as too narrow.", "With spin–orbit coupling a gap in r²SCAN+rVV10 is usually too narrow, so it needn't be nearer the real one than the gap without."], "caution": "Some of these results are doubtful; see the notes after them.", "values": {"refractive_index_at_long_wavelengths": 4.37, "electronic_permittivity": 19.1, "refractive_index_at_589_nm": 4.36, "abbe_number": null, "onset_of_direct_absorption_at_1_per_μm_eV": 1.03, "onset_above_band_gap_eV": 0.21, "onset_of_direct_absorption_at_10_per_μm_eV": 1.49, "direct_absorption_at_589_nm_per_μm": 62, "efficiency_of_an_ideal_solar_cell_0.5_μm_thick_by_direct_absorption_percent": 23.0}, "structure": {"cell": {"a": 10.175}, "sites": [["La", "12a", 0.375, 0, 0.25], ["Ag", "12b", 0.875, 0, 0.25], ["Sb", "16c", 0.0824, 0.0824, 0.0824]], "relaxed_in": "r²SCAN+rVV10", "starting_structure": "a calculated one from the Alexandria database"}, "ground_state": {"method": "r²SCAN+rVV10", "program": "dft", "energy_above_hull_meV_per_atom": 44, "magnetic_order": "none"}, "notes_on_the_results": {"notes": ["Every transition is moved up by 0.18 eV, which makes the least direct gap 0.93 eV, as in HSE06. The band gap in HSE06 is 0.81 eV, and without phonons nothing is absorbed between the two.", "The transition across r²SCAN+rVV10's least direct gap, at Γ, is weak: its Kane energy 2|p|²/m is 0.29 eV, as a mean over polarisations. Several states lie at each end, and the Kane energy is summed over those at one end. The first transition at that point whose mean Kane energy is 1 eV or more lies 0.52 eV higher.", "Up to 8 eV, the mean ε₂, smoothed by 0.1 eV, has peaks of 28 at 1.9 eV, 24 at 2.7 eV and 4.9 at 7.4 eV.", "Light of 589 nm lies above the direct gap, so the index there is the real part of a complex one, which we haven't tested and which can change fast with the wavelength. The index doesn't rise from 656 nm to 486, where it is 5.18 and 4.34, so it has no Abbe number.", "Sunlight (AM1.5G) offers 53.5 mA/cm² above the band gap of 0.81 eV, of which a film 500 nm thick on a mirror, with no reflection at its front, absorbs 47.4 by direct transitions. With only the radiative loss of a perfect absorber with that gap, a film's efficiency would be 23.0%.", "Spin–orbit coupling, which is left out, narrows the least direct gap by 0.12 eV, and may move the onsets by as much.", "The remaining notes are on the crystal's structure and ground state.", "The ground state's band edges weren't searched for again with spin–orbit coupling, so its gap with that may be too wide."]}, "run_times": {"this_property": ["HSE06 single point with band energies (20 atoms, 3×3×3 k-mesh, bands at 3 k-points): 81 s on 16 vCPUs (Intel Xeon).", "r²SCAN+rVV10 single point with independent-particle optics (20 atoms, 4×4×4 k-mesh, 317 bands, k·p interpolation between the k-points): 3.9 min on 4 vCPUs (Intel Xeon).", "r²SCAN+rVV10 single point with independent-particle optics (20 atoms, 4×4×4 k-mesh, 1 k-point for the optics, 103 empty bands): 1.8 min on 4 vCPUs (Intel Xeon).", "Together these used 44 vCPU-minutes."]}}